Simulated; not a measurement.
{"formula": "BaLa2In2S7", "space_group": "Pbam", "property": "formation and cohesive energy", "units": {"formation energy": "eV per atom", "cohesive energy": "eV per atom"}, "notes": ["These energies are for 0 K, without zero-point motion, and without spin–orbit coupling unless their method names it.", "The starting structure is a calculated one from the Open Quantum Materials Database, with 24 atoms in the primitive cell.", "A method without structure_from relaxed the crystal itself. Its time sums all of its runs on this crystal, with any search of magnetic orders. A method with structure_from starts from that ground state, whose runs its time leaves out, and so does one with relaxed_again_from, which then relaxes the crystal by its own method. Runs on elements and free atoms, which many crystals share, are mostly left out too. Machines differ, so like runs' times can differ severalfold. K-points are counted before symmetry."], "calculated": {"the local density approximation": [{"method": "LDA", "program": "our DFT code", "notes": ["Its PAW files were made for PBE, and in tests two programs' LDA formation energies typically differed by 0.01 eV per atom, and by 0.02 in oxides."], "values": {"formation energy": -1.63}, "vCPU_hours": 0.19, "longest_run": "Our DFT code, LDA relaxation (24 atoms, 20 k-points, 7 steps): 42 s on 4 vCPUs (Intel Xeon)"}], "GGAs": [{"method": "BLYP", "program": "our DFT code", "values": {"formation energy": -1.585}, "vCPU_hours": 0.21, "longest_run": "Our DFT code, BLYP relaxation (24 atoms, 20 k-points, 7 steps): 48 s on 4 vCPUs (Intel Xeon)"}, {"method": "PBE", "program": "VASP 6.6.1", "values": {"formation energy": -1.55}}, {"method": "PBE", "program": "our DFT code", "values": {"formation energy": -1.555}, "vCPU_hours": 0.22, "longest_run": "Our DFT code, PBE relaxation (24 atoms, 20 k-points, 6 steps): 41 s on 4 vCPUs (Intel Xeon)"}, {"method": "PBEsol", "program": "our DFT code", "values": {"formation energy": -1.595}, "vCPU_hours": 0.2, "longest_run": "Our DFT code, PBEsol relaxation (24 atoms, 20 k-points, 7 steps): 44 s on 4 vCPUs (Intel Xeon)"}, {"method": "PBEsol", "program": "VASP 6.6.1", "values": {"formation energy": -1.592}}, {"method": "revPBE", "program": "our DFT code", "values": {"formation energy": -1.489}, "vCPU_hours": 0.19, "longest_run": "Our DFT code, revPBE relaxation (24 atoms, 20 k-points, 8 steps): 51 s on 4 vCPUs (Intel Xeon)"}, {"method": "RPBE", "program": "our DFT code", "values": {"formation energy": -1.481}, "vCPU_hours": 0.19, "longest_run": "Our DFT code, RPBE single point (24 atoms, 84 k-points): 37 s on 4 vCPUs (Intel Xeon)"}], "GGAs with dispersion forces": [{"method": "BEEF-vdW", "program": "VASP 6.6.1", "values": {"formation energy": -1.602}}, {"method": "optB86b-vdW", "program": "VASP 6.6.1", "values": {"formation energy": -1.663}}, {"method": "optB88-vdW", "program": "VASP 6.6.1", "values": {"formation energy": -1.697}}, {"method": "PBE+D3", "program": "our DFT code", "values": {"formation energy": -1.642}, "vCPU_hours": 0.2, "longest_run": "Our DFT code, PBE+D3 single point (24 atoms, 84 k-points): 37 s on 4 vCPUs (Intel Xeon)"}, {"method": "rev-vdW-DF2", "program": "VASP 6.6.1", "values": {"formation energy": -1.655}}, {"method": "revPBE+D3", "program": "our DFT code", "values": {"formation energy": -1.676}, "vCPU_hours": 0.2, "longest_run": "Our DFT code, revPBE+D3 relaxation (24 atoms, 20 k-points, 8 steps): 47 s on 4 vCPUs (Intel Xeon)"}, {"method": "rVV10", "program": "VASP 6.6.1", "values": {"formation energy": -1.638}}, {"method": "vdW-DF-cx", "program": "VASP 6.6.1", "values": {"formation energy": -1.653}}, {"method": "vdW-DF2", "program": "VASP 6.6.1", "values": {"formation energy": -1.694}}, {"method": "vdW-DF3-opt2", "program": "VASP 6.6.1", "values": {"formation energy": -1.659}}], "meta-GGAs": [{"method": "LAK", "program": "VASP 6.6.1", "values": {"formation energy": -1.851}, "notes_on_the_results": {"notes": ["Its formation energy is from bcc Ba (space group Im-3m), double hcp La (space group P6_3/mmc, antiferromagnetic in LAK, unlike the real metal), tetragonal In (space group I4/mmm) and orthorhombic S₈ (space group Fddd)."]}}, {"method": "MS2", "program": "VASP 6.6.1", "values": {"formation energy": -1.678}}, {"method": "revTPSS", "program": "VASP 6.6.1", "notes": ["In our tests this functional took one or more elements, which it isn't run on, to energies that seem too low by over 0.1 eV per atom. A compound could do the same."], "values": {"formation energy": -1.64}}, {"method": "r²SCAN", "program": "our DFT code", "values": {"formation energy": -1.832, "cohesive energy": 4.78}, "vCPU_hours": 0.28, "longest_run": "Our DFT code, r²SCAN single point (24 atoms, 20 k-points, spin-polarised): 41 s on 4 vCPUs (Intel Xeon)"}, {"method": "r²SCAN", "program": "VASP 6.6.1", "values": {"formation energy": -1.836, "cohesive energy": 4.77}}, {"method": "r²SCAN", "program": "ABINIT 10.8.3", "values": {"formation energy": -1.827}}, {"method": "r²SCAN+D3", "program": "our DFT code", "values": {"formation energy": -1.863}, "vCPU_hours": 0.28, "longest_run": "Our DFT code, r²SCAN+D3 single point (24 atoms, 20 k-points, spin-polarised): 37 s on 4 vCPUs (Intel Xeon)"}, {"method": "r²SCAN+D4", "program": "our DFT code", "values": {"formation energy": -1.855}, "vCPU_hours": 0.27, "longest_run": "Our DFT code, r²SCAN+D4 single point (24 atoms, 20 k-points, spin-polarised): 41 s on 4 vCPUs (Intel Xeon)"}, {"method": "r²SCAN+rVV10", "program": "our DFT code", "values": {"formation energy": -1.855, "cohesive energy": 4.98}, "vCPU_hours": 0.48, "longest_run": "Our DFT code, r²SCAN+rVV10 single point with band energies (24 atoms, 20 k-points, bands at 54 k-points): 57 s on 16 vCPUs (Intel Xeon)"}, {"method": "SCAN", "program": "VASP 6.6.1", "values": {"formation energy": -1.827}}], "hybrid functionals": [{"method": "B3LYP", "program": "our DFT code", "values": {"formation energy": -1.774}, "vCPU_hours": 1.3, "longest_run": "Our DFT code, B3LYP relaxation (24 atoms, 12 k-points, 7 steps): 2.0 min on 16 vCPUs (Intel Xeon)"}, {"method": "HSE06", "program": "our DFT code", "values": {"formation energy": -1.74}, "vCPU_hours": 0.99, "longest_run": "Our DFT code, HSE06 relaxation (24 atoms, 12 k-points, 5 steps): 80 s on 16 vCPUs (Intel Xeon)"}, {"method": "HSE06", "program": "VASP 6.6.1", "values": {"formation energy": -1.737}}, {"method": "HSE06+D3", "program": "our DFT code", "values": {"formation energy": -1.845}, "vCPU_hours": 0.92, "longest_run": "Our DFT code, HSE06+D3 relaxation (24 atoms, 12 k-points, 7 steps): 76 s on 16 vCPUs (AMD EPYC)"}, {"method": "HSEsol", "program": "our DFT code", "values": {"formation energy": -1.775}, "vCPU_hours": 3.6, "longest_run": "Our DFT code, HSEsol relaxation (24 atoms, 12 k-points, 6 steps): 9.0 min on 16 vCPUs (AMD EPYC)"}, {"method": "PBE0", "program": "our DFT code", "values": {"formation energy": -1.77}, "vCPU_hours": 1.0, "longest_run": "Our DFT code, PBE0 relaxation (24 atoms, 12 k-points, 5 steps): 96 s on 16 vCPUs (Intel Xeon)"}, {"method": "r²SCAN0", "program": "our DFT code", "values": {"formation energy": -1.945}, "vCPU_hours": 1.1, "longest_run": "Our DFT code, r²SCAN0 relaxation (24 atoms, 12 k-points, 6 steps): 1.8 min on 16 vCPUs (Intel Xeon)"}, {"method": "r²SCANh", "program": "our DFT code", "values": {"formation energy": -1.879}, "vCPU_hours": 1.0, "longest_run": "Our DFT code, r²SCANh relaxation (24 atoms, 12 k-points, 6 steps): 97 s on 16 vCPUs (Intel Xeon)"}]}, "without_a_value": [{"methods": ["AM05 in VASP"], "why": "It ran, and gave no value of this that we count. Its report says: Elemental S couldn't be calculated in AM05, so there is no formation energy."}, {"methods": ["r²SCAN-L in VASP"], "why": "Our set-up doesn't run it."}, {"methods": ["OFR2 in VASP"], "why": "Our set-up doesn't run it."}], "notes_on_the_results": {"notes_on_several_methods": [{"methods": ["PBE+D3", "revPBE+D3", "rVV10", "r²SCAN+D3", "r²SCAN+D4", "HSE06+D3"], "note": "Its formation energy is from bcc Ba (space group Im-3m), double hcp La (space group P6_3/mmc), fcc In (space group Fm-3m, not its usual form) and orthorhombic S₈ (space group Fddd)."}]}}